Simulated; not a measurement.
{"formula": "Cr2Co3Ir3", "space_group": "Amm2", "property": "relaxed structure and formation energy", "method": {"name": "r²SCAN", "program": "dft", "known_error": "On magnetic metals in our tests, it missed measured formation enthalpies by 0.08 eV per atom and volumes by 2% on average. Its competing phases and elements may have used any of our builds. Put on one zero, their energies agreed within 0.13 meV per atom in nine of ten, but about one magnetic run in fifty ended in another state."}, "notes": ["A learned potential took the relaxation's first steps, and DFT finished it. No distortion of lower symmetry was looked for, except any that an order of spins or orbitals brings, so the crystal may be unstable against one.", "The values with spin–orbit coupling rest on a further run, with no atom moved and the spins started along c. All the others leave it out.", "The hull is built from a list of measured and predicted phases of these elements, in the same method. Most of those were relaxed by a learned potential and then loosely by DFT, which in a few left the potential's cell as it was.", "In our tests the cohesive energies of 22 transition metals missed by 0.4 eV per atom on average, and a compound carries its elements' errors in proportion.", "The states at the Fermi level are averaged over about 0.1 eV.", "A label such as Cr1 counts that element's sites, in the structure's order.", "The formation energy is relative to antiferromagnetic bcc Cr, ferromagnetic fcc Co (lower in r²SCAN than its usual form) and fcc Ir.", "Our list of phases has no other structure of this formula, so none was compared.", "r²SCAN puts the magnetic metals Cr, Fe and Co too low in energy beside many of their compounds, so one that has been made can seem unstable, most of all where that element is among its competing phases. In our tests, the formation energies of CoSb, Co₂P, Zr₂Co, HfCo₂, FeGe, FeSi and Cr₃Si lay about 0.1 to 0.2 eV per atom above measured ones, but those of Pt's alloys with Cr or Fe (CrPt₃, FePt, FePt₃ and Fe₃Pt) lay about as far below.", "r²SCAN can give a metal moments that are too large, or that the real one lacks, and can choose the wrong order."], "values": {"formation_energy_eV_per_atom": -0.066, "energy_above_hull_meV_per_atom": 89, "cohesive_energy_eV_per_atom": 5.38, "band_gap_eV": 0.0, "states_at_fermi_level_per_eV_per_atom": 0.83, "unenhanced_sommerfeld_coefficient_mJ_per_K2_per_mol_of_atoms": 1.95, "density_g_per_cm3": 13.93, "volume_Å3_per_atom": 12.78, "magnetic_order": "ferrimagnetic", "kind_of_order_is_decided_in_this_method": true, "net_moment_μB_per_formula_unit": 1.36, "formation_energy_with_spin_orbit_eV_per_atom": -0.07, "band_gap_with_spin_orbit_eV": 0.0, "states_at_fermi_level_with_spin_orbit_per_eV_per_atom": 0.77, "dimensions_of_bonding": 3, "is_polar": true, "nearest_neighbours_Å": {"Co–Co": 2.52, "Cr–Ir": 2.57, "Cr–Co": 2.6}, "neighbours": {"Cr1": "6 Ir (2 at 2.57, 2 at 2.59 and 2 at 2.66 Å) and 6 Co (4 at 2.65 and 2 at 2.67 Å) [anticuboctahedron]", "Cr2": "6 Co (2 at 2.60, 2 at 2.63 and 2 at 2.64 Å) and 6 Ir (4 at 2.62 and 2 at 2.67 Å) [anticuboctahedron]", "Co1": "4 Co at 2.57 Å, 4 Ir (2 at 2.59 and 2 at 2.65 Å) and 4 Cr (2 at 2.63 and 2 at 2.67 Å) [anticuboctahedron]", "Co2": "4 Co (1 at 2.52, 2 at 2.57 and 1 at 2.82 Å), 4 Ir (2 at 2.60, 1 at 2.61 and 1 at 2.63 Å) and 4 Cr (1 at 2.60, 1 at 2.64 and 2 at 2.65 Å) [anticuboctahedron]", "Ir1": "4 Cr (2 at 2.59 and 2 at 2.67 Å), 4 Co (2 at 2.61 and 2 at 2.63 Å) and 4 Ir at 2.64 Å [anticuboctahedron]", "Ir2": "4 Cr (1 at 2.57, 2 at 2.62 and 1 at 2.66 Å), 4 Co (1 at 2.59, 2 at 2.60 and 1 at 2.65 Å) and 4 Ir (2 at 2.64 and 2 at 2.67 Å) [anticuboctahedron]"}, "shortest_distances_of_other_pairs_Å": {"Cr–Cr": 3.63}, "lowest_mixture_of_other_formulas": [{"formula": "CrIr", "space_group": "Pmma", "share_of_atoms": 0.375, "formation_energy_eV_per_atom": -0.249, "structure_is_by_analogy": true}, {"formula": "Co", "share_of_atoms": 0.375}, {"formula": "CrIr3", "space_group": "Pm-3m", "share_of_atoms": 0.25, "formation_energy_eV_per_atom": -0.249, "structure_is_from": "the Materials Project"}], "energy_above_that_mixture_meV_per_atom": 89}, "structure": {"cell": {"a": 4.248, "b": 5.342, "c": 9.008}, "sites": [["Cr", "2a", 0, 0, 0], ["Cr", "2b", 0.5, 0, 0.3262], ["Co", "2a", 0, 0, 0.4981], ["Co", "4e", 0.5, 0.2358, 0.5783], ["Ir", "2b", 0.5, 0, 0.8352], ["Ir", "4d", 0, 0.2502, 0.2439]], "relaxed_in": "r²SCAN", "before_relaxation": {"source": "a calculated one from the Open Quantum Materials Database", "space_group": "Amm2", "cell": {"a": 4.179, "b": 5.296, "c": 8.983}, "sites": [["Cr", "2a", 0, 0, 0], ["Cr", "2b", 0.5, 0, 0.3341], ["Co", "2a", 0, 0, 0.4947], ["Co", "4e", 0.5, 0.245, 0.574], ["Ir", "2b", 0.5, 0, 0.8317], ["Ir", "4d", 0, 0.2466, 0.2414]]}}, "run_times": {"relaxation_and_ground_state": ["The learned potential PET-OMat, first guess at the structure, which DFT may not use (8 atoms): 9 s on 4 vCPUs (AMD EPYC).", "r²SCAN single point (8 atoms, 90 k-points, spin-polarised): 6.5 min on 4 vCPUs (Intel Xeon).", "r²SCAN relaxation, 2 runs (8 atoms, 360 k-points, spin-polarised, 7 steps): 16 to 19 s each on 16 vCPUs (AMD EPYC).", "r²SCAN single point, 15 runs (8 atoms, light settings): from 16 s (300 k-points) to 2.0 min (300 k-points, spin-polarised) on 4 vCPUs (Intel Xeon), summing to 13 min.", "r²SCAN single point, 18 runs (spin-polarised): from 7 s (16 atoms, 150 k-points, light settings) to 45 s (16 atoms, 180 k-points, light settings) on 16 vCPUs, summing to 7.8 min.", "r²SCAN single point with band energies (8 atoms, 864 k-points, bands at 325 k-points, spin-polarised): 25 s on 16 vCPUs (AMD EPYC).", "r²SCAN single point with density of states (8 atoms, 216 k-points, 1,728-point k-mesh for the density of states, spin-polarised): 32 s on 16 vCPUs (Intel Xeon).", "r²SCAN+SOC single point with density of states (8 atoms, 216 k-points, 1,728-point k-mesh for the density of states): 54 s on 16 vCPUs (AMD EPYC).", "Together these used 4.0 vCPU-hours."]}}